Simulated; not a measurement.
{"formula": "Ba2Mg16Ga", "space_group": "R3m", "property": "orbital make-up of the electronic states", "method": {"name": "r²SCAN, with Löwdin's projections of the states", "program": "our DFT code", "known_error": "In our tests on 61 crystals, our DFT code and VASP agreed within 0.05 eV on a centre and 1 point on a share nine times in ten, but another choice of orbitals often changes a share by 10 to 60% of itself, and typically moves a centre by 0.1 eV, or by 0.3 for an early metal's d and 0.7 for a metal's p."}, "notes": ["Our DFT code projects the states on free atoms' orbitals, made orthogonal by Löwdin's method, and our own script averages over energy, so counts and shares are approximate.", "A shell's centre is the mean energy of the middle 80% of its filled states, over all its element's atoms, and its marks are the means around their 10% and 90% points. Its count includes its share of the bonds, so a formally empty shell has one too.", "Energies are from the Fermi level, and states are counted down to −17 eV. A shell may have gaps between its marks, so its centre is a mean and needn't be a level. Weight in a distant band can pull a mark far out, and the centre too.", "Densities of states are of both spins, and are converged to about 5%, except beside narrow peaks and in dips. Those at the Fermi level are averaged over about 0.1 eV, so beside a steep edge they take in its tail.", "The empty d shell of Ba is projected on for the shares, and not for the counts.", "The d shell of Ba is wide enough to take in part of the neighbours' states, so its weight at the Fermi level can be too high.", "These states are calculated without spin–orbit coupling, which would split Ba 5p."], "caution": "Some of these results are doubtful; see the notes after them.", "values": {"filled_shells": {"Ba 5p": {"electrons_per_atom": 6.0, "centre_eV": -13.73, "lower_mark_eV": -13.8, "upper_mark_eV": -13.7}, "Ga 4s": {"electrons_per_atom": 1.8, "centre_eV": -5.7, "lower_mark_eV": -7.1, "upper_mark_eV": -2.5}, "Ga 4p": {"electrons_per_atom": 3.6, "centre_eV": -1.94, "lower_mark_eV": -4.8, "upper_mark_eV": -0.4}}, "states_at_the_fermi_level_per_eV_per_atom": 0.45, "mean_states_per_eV_per_atom_in_ranges_from_the_fermi_level": {"−1.5 to 0 eV": 0.5, "−0.3 to 0 eV": 0.52, "0 to 0.3 eV": 0.36, "0 to 1.5 eV": 0.4}, "shares_at_the_fermi_level_percent": {"Ba 5d": 26, "Ga 4p": 7, "the rest": 67}, "states_at_the_fermi_level_per_eV_per_atom_of_its_element": {"Ba 5d": 1.11, "Ga 4s": 0.036, "Ga 4p": 0.57}}, "structure": {"cell": {"a": 10.536, "c": 15.448}, "sites": [["Ba", "3a", 0, 0, 0], ["Ba", "3a", 0, 0, 0.3315], ["Mg", "3a", 0, 0, 0.5825], ["Mg", "9b", 0.1675, 0.8325, 0.1551], ["Mg", "9b", 0.1652, 0.8348, 0.8447], ["Mg", "9b", 0.1686, 0.8314, 0.5001], ["Mg", "18c", 0.0001, 0.2918, 0.6668], ["Ga", "3a", 0, 0, 0.77]], "relaxed_in": "r²SCAN", "starting_structure": "a calculated one from the Alexandria database"}, "ground_state": {"method": "r²SCAN", "program": "our DFT code", "energy_above_hull_meV_per_atom": 28, "magnetic_order": "none"}, "notes_on_the_results": {"notes": ["Within 1.5 eV of the Fermi level the density of states, per eV and atom and averaged over about 0.1 eV, is highest (0.62) at +1.40 eV. Within 1.5 eV of the Fermi level it is lowest (0.31) at +0.30 eV.", "The rest of the states lies in shells that aren't named, such as most elements' outer s, or in no orbital, as between the atoms. At the Fermi level it is so large that the named shells are a poor description. Most metals' empty p shells aren't projected on, so their neighbours' counts and shares take in part of that weight."]}, "run_times": {"this_property": ["Our DFT code, r²SCAN single point with density of states, 2 runs (19 atoms, 5×5×5 k-mesh, 9×9×9 k-mesh for the density of states): 60 s each on 16 vCPUs (AMD EPYC).", "Of these, the runs added for the analysis of the shells (methods run: r²SCAN) used 16 vCPU-minutes.", "Of these, the runs added for the analysis of the Fermi level (methods run: r²SCAN) used 16 vCPU-minutes.", "A calculation may also rest on runs that weren't added for it."]}}